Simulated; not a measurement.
{"formula": "K5BaH7", "space_group": "Cmcm", "property": "spin–orbit splittings at the band edges", "method": {"name": "r²SCAN with spin–orbit coupling", "program": "dft", "known_error": "In our tests on 11 semiconductors with no atom heavier than tellurium, r²SCAN's split-off energies were typically 5% under the measured ones (in Carrier and Wei, arXiv:cond-mat/0403409), while its gaps are usually too narrow, and its spin splittings have had only one test against measurement (Sakano et al., arXiv:1205.3005)."}, "notes": ["The bands, and so the gap, were made self-consistent with spin–orbit coupling, with no atom moved.", "The crystal has an inversion, which with time reversal keeps every level twofold, so no band's spins are split.", "Coordinates of k are in the reciprocal axes of the conventional cell.", "The remaining notes are on the crystal's structure and ground state.", "The gap in r²SCAN is typically 20 to 30% too narrow, by our tests."], "structure": {"cell": {"a": 3.931, "b": 13.173, "c": 22.307}, "sites": [["K", "4a", 0, 0, 0], ["K", "8f", 0, 0.2755, 0.0764], ["K", "8f", 0, 0.455, 0.654], ["Ba", "4c", 0, 0.8021, 0.25], ["H", "4c", 0, 0.433, 0.25], ["H", "8f", 0, 0.0962, 0.6221], ["H", "8f", 0, 0.1979, 0.1851], ["H", "8f", 0, 0.3666, 0.5376]], "relaxed_in": "r²SCAN", "starting_structure": "a calculated one from the Alexandria database"}, "values": {"r²SCAN_gap_without_the_coupling_eV": 3.26, "r²SCAN_gap_with_the_coupling_eV": 3.26, "valence_top_at": "zone-boundary point k = (0, 1, 0)", "conduction_bottom_at": "Γ", "valence_spin_splitting_meV": 0, "valence_spin_splitting_coefficient_α_eV_Å": 0, "conduction_spin_splitting_meV": 0, "conduction_spin_splitting_coefficient_α_eV_Å": 0}, "ground_state": {"method": "r²SCAN", "program": "dft", "energy_above_hull_meV_per_atom": 34, "magnetic_order": "none"}, "notes_on_the_results": {"notes": ["Without the coupling, neither edge is a threefold level that lies clear of the other bands, so no split-off energy is given."]}, "run_times": {"this_property": ["r²SCAN+SOC single point with band energies (26 atoms, 20 k-points, with a search for the band edges over many further k-points): 35 s on 16 vCPUs (AMD EPYC)."]}}